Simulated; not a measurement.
{"material": "amorphous SiO₂/largely crystalline HfO₂ with an oxide layer of 50% W and 50% Zr, at 10.9×10¹⁴ cations/cm²", "family": "thinner and thicker dipole layers between amorphous silica and largely crystalline hafnia", "design": {"dopant": "Zr", "codopant": "W", "share": 50, "cations": 12}, "added_cations_1e14_per_cm2": {"W": 5.44, "Zr": 5.44}, "method": "Learned potentials made this structure. NEP89 quenched the two films, and PET-MAD relaxed them, and then, with every mass set to 25 u, melted the middle of the stack at 5000 K, held it at 3200 K for 4.5 ps, cooled it to 1400 K in 9 ps and then to 100 K, and relaxed it. r²SCAN at 500 eV (PAW, Γ point, dipole correction) then relaxed it for up to 12 steps, towards 0.12 eV/Å. Atoms tagged 0 stayed where the potentials put them, and those tagged 2 moved as one body. The undoped stacks' and crystalline oxides' values were calculated beforehand in the DFT code, with the same PAW files. A threshold shift is the vacuum step of a blank, which is the same stack with a layer of HfO₂, less this stack's. The blank's layer has as many cations as this one. What HSE06 adds to the blank is taken from a blank with eight. No cell was tested for whether bonds still join the silica to the hafnia.", "check_against_measurements": "At this dose the method failed its check. With La, Al and Y, mean shifts from the blank were 0.37 V off, where predicting no shift gives 0.29, though the three came out in the measured order. From the stack with no layer, which wasn't the check's zero, they were 0.20 V off. The measured values were interpolated or scaled from other doses, and the other elements and quantities are unchecked at this one. No measured shift was compared for W. No measured shift was compared for Zr.", "limits": "There is no silicon channel, gate metal or fixed charge, and the layer was put at the interface by hand. The potentials have no explicit long-range electrostatics. PET-MAD's energies favour large dipoles more than r²SCAN's do, so it probably exaggerates differences between layers. The slab's free faces can set its gap. The melt's height is fixed by an assumed volume for each oxide, which the added thickness mostly repeats.", "note": "This is one small glass. Its step scatters from glass to glass by 0.6 to 1.2 V, depending on the layer, so only the mean of many is a prediction. A state's shares are as the DFT code divides it among the atoms, and another division would give other shares.", "zero_of_the_shifts": "The blank only adds HfO₂ to HfO₂, which should shift nothing, yet its vacuum step lies 0.41 ± 0.05 V from that of the stack with no layer, for an unknown cause. So the zero of these shifts is unsure by about that much, and those from the blank were mostly more negative than the measured ones. This layer's mean shift is negative from the blank and positive from the stack with no layer, so the calculation doesn't show which way it moves a threshold.", "threshold_shift_of_all_cells_V": {"mean": -0.16, "standard_error": 0.068, "cells": 128, "mean_from_the_stack_with_no_layer": 0.25}, "r2SCAN": {"vacuum_step_hafnia_less_silica_eV": -1.954, "slab_gap_eV": 2.729, "highest_filled_state_shares": {"Si": 0.03, "O": 0.96, "Hf": 0.0, "Zr": 0.01, "W": 0.0}, "lowest_empty_state_shares": {"Si": 0.0, "O": 0.38, "Hf": 0.02, "Zr": 0.05, "W": 0.55}, "threshold_shift_V": 0.5, "largest_force_left_eV_per_angstrom": 0.116, "dopants": {"W": {"effective_coordination_number": 4.66, "oxygen_bond_angstrom": 1.837, "share_of_its_oxygens_on_Si": 0.07, "share_of_its_oxygens_on_Hf": 0.36}, "Zr": {"effective_coordination_number": 5.39, "oxygen_bond_angstrom": 2.082, "share_of_its_oxygens_on_Si": 0.32, "share_of_its_oxygens_on_Hf": 0.21}}, "Si_O_Si_bridges": 43, "oxygens_on_one_Si": 10, "O_O_bonds": 0}, "structure_from_the_learned_potentials": {"cell_angstrom": [10.5, 10.5, 32.0], "elements": "Si O O O O Si O Si O O O O O O O O Si O O O O Si Si O Si Si Si Si O O O O O O O O O Si O O O Si Si O O O Si O Si Si Si Si O O Si O O O O O O O Si Si O O Si Si O Si O O O O O O O Hf O O O O O O Hf Hf Hf Hf Hf Hf Hf O O Hf Hf Hf Hf Hf Hf Hf Hf Hf Hf O O O O O Hf O O O Hf O O Hf O O O O O O O O O O O O O Hf O O Hf O O O O O Hf O O O O O O O O Zr W O O O O O Zr O W W W O Zr O O O Zr O O O O Zr O W O W O O O O O O O O O O O Zr", "tags": "000001100110010111111111100010001000000110111110011101001001010011111110221112121112121112222121111112212212211121221112221222122211222211122112111111111111111111111111111111111111111111", "positions_angstrom": [[9.438, 1.567, 7.548], [3.667, 6.087, 7.707], [10.252, 8.343, 5.927], [7.912, 2.169, 7.701], [0.241, 3.894, 8.829], [10.186, 9.062, 12.021], [7.012, 1.547, 14.404], [0.986, 3.529, 7.456], [6.335, 0.138, 7.462], [6.623, 5.223, 11.238], [5.864, 10.111, 10.962], [3.45, 8.221, 9.23], [4.907, 9.695, 5.57], [0.927, 1.864, 11.293], [9.073, 8.654, 8.427], [1.829, 2.274, 19.139], [1.351, 5.229, 12.593], [7.69, 1.409, 11.653], [0.872, 5.35, 11.035], [4.333, 8.609, 16.176], [1.274, 9.147, 12.324], [6.267, 6.729, 10.818], [6.95, 2.176, 12.936], [7.351, 6.424, 17.909], [10.178, 4.959, 9.952], [6.342, 1.71, 7.817], [2.511, 9.424, 8.64], [1.383, 8.343, 6.131], [1.384, 0.179, 15.864], [2.467, 2.821, 7.578], [5.47, 8.047, 7.511], [5.261, 2.635, 7.001], [7.598, 3.644, 13.073], [9.355, 0.16, 6.767], [1.267, 4.969, 6.781], [10.402, 2.577, 6.692], [9.43, 6.233, 9.167], [3.481, 10.419, 5.982], [10.253, 1.352, 8.942], [1.722, 10.32, 9.734], [5.253, 6.392, 9.63], [2.72, 5.62, 6.461], [2.512, 9.812, 13.102], [9.055, 4.281, 10.92], [6.001, 1.784, 9.421], [5.639, 7.634, 11.978], [1.271, 2.066, 12.872], [7.583, 8.795, 6.182], [6.082, 9.27, 6.647], [6.224, 1.192, 10.91], [5.466, 9.217, 12.283], [8.973, 7.664, 9.686], [2.229, 6.995, 5.697], [9.866, 10.37, 11.118], [9.071, 9.065, 6.838], [2.196, 9.582, 5.412], [1.595, 3.655, 12.992], [1.453, 8.596, 7.737], [3.56, 4.339, 5.794], [7.457, 7.624, 10.186], [3.37, 10.364, 7.622], [9.957, 7.895, 10.936], [4.518, 7.212, 8.52], [3.714, 2.834, 6.481], [9.23, 0.331, 15.742], [3.878, 9.454, 12.399], [0.096, 1.146, 15.533], [7.959, 4.789, 12.015], [2.41, 0.933, 13.228], [0.439, 0.719, 10.251], [5.484, 2.059, 12.132], [3.457, 1.497, 5.551], [0.221, 9.801, 24.562], [3.725, 2.027, 24.77], [0.569, 10.06, 18.177], [3.294, 5.91, 20.727], [1.66, 8.496, 22.67], [7.224, 0.555, 26.15], [5.338, 6.035, 22.358], [7.22, 9.801, 24.563], [5.757, 8.289, 18.921], [5.59, 8.656, 22.925], [1.914, 3.415, 22.879], [5.472, 6.962, 26.581], [7.104, 4.924, 22.419], [3.723, 0.554, 26.149], [5.483, 2.151, 21.184], [7.146, 10.105, 22.439], [0.188, 4.845, 22.496], [1.972, 8.392, 25.046], [8.973, 3.146, 25.066], [8.971, 4.52, 26.535], [1.974, 1.705, 26.586], [8.961, 7.392, 21.208], [5.473, 8.392, 25.046], [0.189, 10.055, 22.521], [1.989, 2.158, 21.259], [6.486, 10.201, 19.146], [5.66, 7.707, 20.966], [3.754, 4.759, 22.454], [3.857, 10.087, 22.332], [7.222, 5.812, 26.16], [3.722, 5.812, 26.16], [6.456, 10.0, 17.002], [8.972, 6.961, 26.581], [5.471, 9.766, 26.513], [8.922, 5.922, 22.671], [1.97, 4.52, 26.535], [5.473, 3.144, 25.067], [5.471, 3.514, 22.912], [3.794, 3.363, 20.982], [9.687, 7.339, 18.789], [0.222, 5.811, 26.159], [9.04, 3.435, 22.935], [3.72, 4.552, 24.581], [0.223, 0.555, 26.149], [5.468, 0.888, 22.782], [3.042, 10.042, 18.269], [3.611, 8.336, 21.222], [0.221, 4.553, 24.579], [5.472, 4.52, 26.534], [7.223, 4.554, 24.58], [2.011, 5.942, 22.77], [0.223, 2.03, 24.77], [8.975, 9.764, 26.514], [1.971, 6.961, 26.579], [7.363, 0.951, 20.762], [3.722, 7.275, 24.764], [0.221, 7.275, 24.762], [8.973, 8.391, 25.046], [9.018, 8.62, 22.908], [6.042, 3.857, 17.17], [1.974, 3.144, 25.066], [8.973, 1.704, 26.588], [7.222, 7.275, 24.763], [7.224, 2.03, 24.771], [8.932, 0.726, 22.69], [2.954, 5.566, 15.837], [8.926, 2.27, 21.294], [5.475, 1.704, 26.588], [1.973, 9.767, 26.514], [7.192, 3.445, 21.02], [2.015, 0.603, 22.677], [3.718, 9.8, 24.561], [0.002, 6.939, 16.056], [0.265, 2.397, 16.596], [5.414, 9.877, 20.857], [3.616, 1.568, 18.33], [2.943, 9.774, 16.476], [5.672, 5.973, 15.974], [6.274, 9.588, 13.615], [3.87, 0.829, 16.353], [9.419, 1.801, 19.122], [8.429, 9.822, 18.677], [8.996, 6.984, 14.428], [9.413, 8.749, 13.41], [9.934, 10.471, 19.348], [7.528, 4.907, 17.028], [4.327, 4.999, 16.905], [0.295, 6.437, 21.124], [0.211, 3.262, 18.329], [8.283, 5.208, 15.457], [8.364, 6.125, 12.816], [3.574, 3.405, 17.419], [1.918, 6.928, 14.785], [0.938, 5.248, 18.083], [8.806, 4.106, 17.984], [1.708, 7.568, 19.431], [7.62, 8.078, 15.551], [7.391, 10.246, 15.181], [7.257, 6.322, 20.838], [2.11, 7.169, 21.201], [1.961, 8.019, 16.918], [0.647, 7.006, 17.876], [10.197, 9.133, 20.687], [4.27, 6.042, 18.261], [0.135, 1.716, 13.998], [0.12, 3.585, 20.831], [5.47, 1.539, 19.072], [0.235, 0.974, 20.96], [2.48, 8.924, 14.505], [0.341, 5.979, 13.727], [7.483, 8.791, 20.878], [2.625, 6.126, 13.07], [3.56, 0.966, 20.761], [6.076, 7.858, 16.919]]}, "structure_after_r2SCAN": {"cell_angstrom": [10.5, 10.5, 32.0], "elements": "Si O O O O Si O Si O O O O O O O O Si O O O O Si Si O Si Si Si Si O O O O O O O O O Si O O O Si Si O O O Si O Si Si Si Si O O Si O O O O O O O Si Si O O Si Si O Si O O O O O O O Hf O O O O O O Hf Hf Hf Hf Hf Hf Hf O O Hf Hf Hf Hf Hf Hf Hf Hf Hf Hf O O O O O Hf O O O Hf O O Hf O O O O O O O O O O O O O Hf O O Hf O O O O O Hf O O O O O O O O Zr W O O O O O Zr O W W W O Zr O O O Zr O O O O Zr O W O W O O O O O O O O O O O Zr", "tags": "000001100110010111111111100010001000000110111110011101001001010011111110221112121112121112222121111112212212211121221112221222122211222211122112111111111111111111111111111111111111111111", "positions_angstrom": [[9.438, 1.567, 7.548], [3.667, 6.087, 7.707], [10.252, 8.343, 5.927], [7.912, 2.169, 7.701], [0.241, 3.894, 8.829], [10.414, 9.122, 11.978], [7.61, 1.416, 14.171], [0.986, 3.529, 7.456], [6.335, 0.138, 7.462], [6.758, 5.209, 11.178], [6.281, 10.062, 10.864], [3.45, 8.221, 9.23], [4.907, 9.695, 5.57], [1.084, 2.077, 11.081], [9.073, 8.654, 8.427], [2.444, 2.308, 18.748], [1.688, 5.34, 12.316], [7.927, 1.617, 11.378], [1.049, 5.461, 10.83], [4.778, 8.672, 15.74], [1.528, 9.072, 12.186], [6.327, 6.701, 10.784], [7.254, 2.156, 12.807], [7.753, 6.448, 17.618], [10.258, 4.999, 9.912], [6.342, 1.71, 7.817], [2.511, 9.424, 8.64], [1.383, 8.343, 6.131], [1.92, 0.444, 15.622], [2.467, 2.821, 7.578], [5.47, 8.047, 7.511], [5.261, 2.635, 7.001], [7.676, 3.69, 13.055], [9.355, 0.16, 6.767], [1.267, 4.969, 6.781], [10.402, 2.577, 6.692], [9.43, 6.233, 9.167], [3.481, 10.419, 5.982], [10.253, 1.352, 8.942], [1.772, 10.357, 9.731], [5.277, 6.393, 9.624], [2.72, 5.62, 6.461], [2.785, 9.892, 12.806], [9.239, 4.307, 10.971], [5.978, 1.793, 9.412], [5.736, 7.597, 11.97], [1.568, 2.226, 12.618], [7.583, 8.795, 6.182], [6.082, 9.27, 6.647], [6.425, 1.18, 10.833], [5.767, 9.209, 12.174], [9.01, 7.678, 9.679], [2.229, 6.995, 5.697], [10.098, 10.528, 11.27], [9.071, 9.065, 6.838], [2.196, 9.582, 5.412], [2.019, 3.786, 12.717], [1.453, 8.596, 7.737], [3.56, 4.339, 5.794], [7.508, 7.618, 10.19], [3.37, 10.364, 7.622], [10.024, 8.014, 10.886], [4.518, 7.212, 8.52], [3.714, 2.834, 6.481], [9.779, 0.387, 15.58], [4.191, 9.597, 12.167], [0.557, 1.315, 15.319], [8.085, 4.811, 11.988], [2.633, 1.001, 12.851], [0.539, 0.826, 10.218], [5.729, 1.875, 12.18], [3.457, 1.497, 5.551], [0.78, 9.791, 24.148], [4.284, 2.017, 24.356], [1.104, 9.877, 17.789], [3.926, 5.996, 20.334], [2.132, 8.45, 22.286], [7.783, 0.545, 25.736], [5.913, 6.029, 22.016], [7.779, 9.79, 24.149], [6.181, 8.302, 18.582], [6.181, 8.654, 22.532], [2.487, 3.398, 22.46], [6.031, 6.952, 26.167], [7.673, 4.917, 22.012], [4.282, 0.543, 25.735], [6.061, 2.153, 20.787], [7.732, 10.075, 22.026], [0.75, 4.836, 22.085], [2.531, 8.382, 24.632], [9.532, 3.135, 24.652], [9.53, 4.509, 26.121], [2.533, 1.695, 26.172], [9.505, 7.368, 20.75], [6.032, 8.382, 24.632], [0.731, 10.059, 22.112], [2.573, 2.126, 20.864], [7.029, 10.173, 18.759], [6.177, 7.693, 20.599], [4.331, 4.757, 22.027], [4.471, 10.14, 21.969], [7.781, 5.801, 25.746], [4.281, 5.802, 25.746], [6.958, 9.92, 16.668], [9.531, 6.95, 26.167], [6.03, 9.756, 26.099], [9.484, 5.911, 22.235], [2.529, 4.509, 26.121], [6.032, 3.133, 24.653], [6.028, 3.504, 22.5], [4.381, 3.398, 20.535], [10.213, 7.3, 18.505], [0.781, 5.801, 25.745], [9.617, 3.428, 22.513], [4.279, 4.541, 24.167], [0.782, 0.545, 25.735], [6.089, 0.902, 22.405], [3.587, 10.201, 17.877], [4.164, 8.374, 20.943], [0.78, 4.543, 24.165], [6.031, 4.51, 26.12], [7.782, 4.543, 24.166], [2.593, 5.925, 22.372], [0.782, 2.02, 24.356], [9.534, 9.754, 26.1], [2.53, 6.951, 26.165], [7.937, 0.938, 20.352], [4.282, 7.265, 24.35], [0.78, 7.264, 24.348], [9.532, 8.38, 24.632], [9.548, 8.617, 22.488], [6.587, 3.945, 16.922], [2.533, 3.134, 24.652], [9.532, 1.694, 26.174], [7.781, 7.264, 24.349], [7.783, 2.019, 24.358], [9.502, 0.737, 22.285], [3.384, 5.616, 15.388], [9.485, 2.252, 20.872], [6.034, 1.694, 26.174], [2.532, 9.756, 26.1], [7.762, 3.439, 20.62], [2.576, 0.569, 22.275], [4.277, 9.79, 24.147], [0.493, 7.033, 15.799], [0.696, 2.595, 16.339], [5.988, 9.891, 20.495], [4.232, 1.69, 17.873], [3.46, 9.909, 16.086], [6.112, 5.977, 15.424], [6.633, 9.527, 13.478], [4.482, 0.879, 15.901], [10.03, 1.782, 18.72], [8.975, 9.809, 18.285], [9.392, 6.914, 14.303], [9.671, 8.851, 13.403], [10.485, 10.455, 18.925], [8.131, 4.874, 16.963], [4.827, 5.08, 16.369], [0.877, 6.424, 20.74], [0.815, 3.386, 18.095], [8.917, 5.132, 15.396], [8.535, 6.148, 12.762], [4.109, 3.45, 16.877], [2.324, 7.052, 14.47], [1.564, 5.352, 17.761], [9.365, 4.218, 18.08], [2.27, 7.691, 19.12], [8.074, 7.986, 15.388], [8.028, 10.109, 14.868], [7.783, 6.303, 20.44], [2.672, 7.198, 20.858], [2.527, 8.041, 16.582], [1.211, 7.099, 17.578], [10.698, 9.16, 20.299], [4.807, 6.195, 17.689], [0.501, 1.928, 13.806], [0.699, 3.588, 20.411], [6.044, 1.528, 18.67], [0.82, 0.97, 20.552], [2.818, 9.09, 14.257], [0.708, 6.044, 13.488], [8.014, 8.756, 20.448], [2.945, 6.297, 12.705], [4.186, 1.006, 20.434], [6.409, 7.837, 16.596]]}, "run_times": ["melt and quench of 2 cells with the learned potential PET-MAD, 64 runs (186 atoms): 4,592 to 6,851 s each on 4 vCPUs (AMD EPYC).", "r²SCAN relaxation, 128 runs (186 atoms): 148 to 1,033 s each on 16 vCPUs (AMD EPYC, Intel Xeon).", "HSE06 single point, 4 runs (186 atoms): 611 to 1,264 s each on 16 vCPUs (AMD EPYC, Intel Xeon)."]}